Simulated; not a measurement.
{"formula": "Nb3Se2S2", "space_group": "P6_3/m", "property": "random alloy", "of": {"alloy": "Nb3(Se1-xSx)4", "x": 0.5}, "method": {"name": "r²SCAN on a special quasirandom cell of 56 atoms, at 0 K and without the entropy of mixing", "program": "The DFT code, and icet 4.0 for the arrangement", "known_error": "We have no test on such alloys, and in our tests on eight alloys of two metals, the mixing energy missed the measured or fitted one by 17 meV per atom on average, and by 48 in Cu–Au."}, "notes": ["Neither end member was found to have moments, and the cell was calculated without spin.", "The distances are means over each shared site's 4 or 6 nearest atoms.", "Se is spread evenly over 2 kinds of site, though real atoms may prefer one.", "The formation energy is relative to bcc Nb, trigonal Se and orthorhombic S₈."], "values": {"mixing_energy_meV_per_atom": 9.8, "interaction_parameter_eV_per_shared_site": 0.069, "formation_energy_eV_per_atom": -1.156, "density_g_per_cm3": 5.73, "volume_Å3_per_atom": 20.74, "volume_above_vegards_law_percent": 0.1, "mean_nearest_neighbour_distances_Å": {"Nb–Se": 2.66, "Nb–S": 2.56}}, "structure": {"cell": {"a": 9.883, "c": 3.433}, "sites": [["Nb", "6h", 0.4861, 0.109, 0.25], [{"Se": 0.5, "S": 0.5}, "2c", "1/3", "2/3", 0.25], [{"Se": 0.5, "S": 0.5}, "6h", 0.3442, 0.2847, 0.25]], "relaxed_in": "r²SCAN", "starting_structure": "one between the relaxed Nb3Se4 and Nb3S4, both begun in the structure of Nb3Se4, which is a measured one from the Crystallography Open Database"}, "ground_state": {"method": "r²SCAN", "program": "dft", "energy_above_hull_meV_per_atom": 18}, "notes_on_the_results": {"notes": ["Among measured and predicted phases the hull is of Nb3Se3S (P6_3/m) and Nb3S4 (P6_3/m), and lies 8 meV per atom below the end members in this structure, from which the mixing energy is taken.", "The mixing energy takes the end members on their usual meshes, and would be 10.0 meV per atom with them on the cell's own k-points. In our tests on small cells of metals, the k-points left errors of up to 4 meV per atom in the mixing energy.", "The structure is the supercell's average, in Nb3Se4's symmetry, and the atoms lie up to 0.15 Å from its sites. A learned potential took the relaxation's first steps, and DFT finished it."]}, "run_times": {"this_property": ["r²SCAN single point, 2 runs (14 atoms): 10 s (160 k-points, light settings) and 19 s (63 k-points, spin-polarised) on 4 vCPUs (AMD EPYC).", "r²SCAN single point, 3 runs (14 atoms): from 9 s to 9 s (both of those: 160 k-points, spin-polarised, light settings) on 16 vCPUs (AMD EPYC), summing to 27 s.", "r²SCAN relaxation (14 atoms, 176 k-points, 6 steps): 16 s on 16 vCPUs (AMD EPYC).", "r²SCAN single point with band energies (14 atoms, 176 k-points, bands at 122 k-points): 21 s on 16 vCPUs (AMD EPYC).", "The learned potential PET-MAD, first guess at the structure, which DFT may not use (14 atoms): 11 s on 4 vCPUs (Intel Xeon).", "r²SCAN single point, 4 runs (14 atoms): from 8 s (176 k-points, light settings) to 1.7 min (320 k-points) on 4 vCPUs (AMD EPYC), summing to 3.4 min.", "r²SCAN single point, 4 runs: from 6 s (14 atoms, 375 k-points) to 2.3 min (56 atoms, 80 k-points) on 16 vCPUs (AMD EPYC), summing to 2.7 min.", "r²SCAN relaxation, 2 runs: 10 s (14 atoms, 176 k-points, 7 steps) and 3.5 min (56 atoms, 48 k-points, 6 steps) on 16 vCPUs (AMD EPYC).", "r²SCAN single point with band energies (14 atoms, 192 k-points, bands at 122 k-points): 10 s on 16 vCPUs (AMD EPYC).", "The learned potential PET-MAD, relaxations of the shaken end members, with the choice of their supercell (56 atoms): 32 s on 4 vCPUs (Intel Xeon).", "icet and the learned potential PET-MAD, search for a special quasirandom structure, and its relaxation to start DFT from (56 atoms): 49 s on 4 vCPUs (Intel Xeon).", "Together these used 2.4 vCPU-hours.", "Its runs, timed or not, include those on its pure end members."]}}